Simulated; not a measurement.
{"formula": "BaLaCuTe3", "space_group": "Pnma", "property": "band gap under pressure", "method": {"name": "r²SCAN+rVV10, from cells of slightly less and more volume with the shape and atoms relaxed, at 0 K", "program": "dft", "known_error": "In our tests of r²SCAN on nine mostly stiff crystals without moments, the gap's dE/d ln V was on average 1.0 eV from the measured one and its dE/dP 7 meV per GPa, though a soft crystal's error per GPa can be many times that."}, "notes": ["The slopes leave out spin–orbit coupling, which can change them.", "The remaining notes are on the crystal's structure and ground state.", "r²SCAN+rVV10 puts Cu's and Ag's filled d levels too high, so such a compound's gap is typically 0.6 to 1.1 eV too narrow, and can close.", "With spin–orbit coupling a gap in r²SCAN+rVV10 is usually too narrow, so it needn't be nearer the real one than the gap without."], "caution": "The crystal's structure or ground state is in some doubt; see the notes after the results.", "structure": {"cell": {"a": 11.927, "b": 4.52, "c": 14.762}, "sites": [["Ba", "4c", 0.2247, 0.25, 0.0031], ["La", "4c", 0.4854, 0.25, 0.7601], ["Cu", "4c", 0.2602, 0.25, 0.2835], ["Te", "4c", 0.0912, 0.25, 0.3987], ["Te", "4c", 0.2402, 0.25, 0.6806], ["Te", "4c", 0.4447, 0.25, 0.3844]], "relaxed_in": "r²SCAN+rVV10", "starting_structure": "a measured one from the Crystallography Open Database"}, "values": {"gap_slope_with_pressure_meV_per_GPa": -38.0, "gap_slope_with_log_volume_eV": 1.4, "least_direct_gap_slope_with_log_volume_eV": 1.4, "hydrostatic_bulk_modulus_GPa": 36.7}, "ground_state": {"method": "r²SCAN+rVV10", "program": "dft", "energy_above_hull_meV_per_atom": 0, "band_gap_eV": 1.0, "band_gap_with_spin_orbit_eV": 0.82, "magnetic_order": "none"}, "notes_on_the_results": {"notes": ["With 2% less and more volume (steps of 0.02 in ln V), and the shape and atoms relaxed, the pressure changes by +0.77 and −0.70 GPa, which is a bulk modulus of 36.7 GPa. Each 1% of volume changes a by 0.29%, b by 0.24% and c by 0.46%.", "The r²SCAN+rVV10 gap changes by −30 meV when squeezed and by +26 meV when stretched, so dE/d ln V is 1.40 eV and dE/dP is −38.0 meV per GPa.", "The gap stays direct, so the least direct gap has nearly the same slope.", "The remaining notes are on the crystal's structure and ground state.", "The ground state's band edges weren't searched for again with spin–orbit coupling, so its gap with that may be too wide."]}, "run_times": {"this_property": ["r²SCAN+rVV10 relaxation in a fixed cell, 6 runs (24 atoms, 60 k-points): from 22 s (1 step) to 76 s (5 steps) on 16 vCPUs (AMD EPYC), summing to 5.1 min.", "r²SCAN+rVV10 single point with band energies, 3 runs (24 atoms): from 19 s (40 k-points, bands at 14 k-points) to 29 s (40 k-points, bands at 21 k-points) on 16 vCPUs (AMD EPYC), summing to 74 s.", "Together these used 1.7 vCPU-hours."]}}